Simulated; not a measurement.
{"material": "amorphous SiO₂/largely crystalline HfO₂ with an oxide layer of 50% C and 50% Ca", "family": "dipole layers between amorphous silica and largely crystalline hafnia", "design": {"dopant": "C", "codopant": "Ca", "share": 50}, "added_cations_1e14_per_cm2": {"C": 3.63, "Ca": 3.63}, "method": "Learned potentials made this structure. NEP89 quenched the two films, and PET-MAD relaxed them, and then, with every mass set to 25 u, melted the middle of the stack at 5000 K, held it at 3200 K for 4.5 ps, cooled it to 1400 K in 9 ps and then to 100 K, and relaxed it. r²SCAN at 500 eV (PAW, Γ point, dipole correction) then relaxed it for up to 12 steps, towards 0.12 eV/Å. Atoms tagged 0 stayed where the potentials put them, and those tagged 2 moved as one body. The undoped stacks' and crystalline oxides' values were calculated beforehand in the DFT code, with the same PAW files. A threshold shift is the vacuum step of a blank, which is the same stack with a layer of HfO₂, less this stack's. In trials with C alone, no chain of bonds joined the silica to the hafnia in 12 of 16 cells. The shift of such a cell is that of two separate faces with the oxide between them, and not of a bonded gate stack. About half of the carbon was free CO₂.", "check_against_measurements": "This method missed its check: for six elements, differences between mean shifts were 0.32 V off, where 0.25 was allowed and predicting no change gives 0.44. That supports a large change's direction, and not its size. The other quantities are unchecked. No measured shift was compared for C. No measured shift was compared for Ca.", "limits": "There is no silicon channel, gate metal or fixed charge, and the layer was put at the interface by hand. The potentials have no explicit long-range electrostatics. PET-MAD's energies favour large dipoles more than r²SCAN's do, so it probably exaggerates differences between layers. The slab's free faces can set its gap. The melt's height is fixed by an assumed volume for each oxide, which the added thickness mostly repeats.", "note": "This is one small glass. Its step scatters from glass to glass by 0.6 to 1.2 V, depending on the layer, so only the mean of many is a prediction. A state's shares are as the DFT code divides it among the atoms, and another division would give other shares.", "zero_of_the_shifts": "The blank only adds HfO₂ to HfO₂, which should shift nothing, yet its vacuum step lies 0.26 ± 0.05 V from that of the stack with no layer, for an unknown cause. So the zero of these shifts is unsure by about that much, and those from the blank were mostly more negative than the measured ones.", "threshold_shift_of_all_cells_V": {"mean": -0.777, "standard_error": 0.092, "cells": 124, "mean_from_the_stack_with_no_layer": -0.517}, "r2SCAN": {"vacuum_step_hafnia_less_silica_eV": -2.047, "slab_gap_eV": 3.546, "highest_filled_state_shares": {"O": 0.93, "Si": 0.04, "Hf": 0.0, "C": 0.0, "Ca": 0.02}, "lowest_empty_state_shares": {"O": 0.4, "Si": 0.0, "Hf": 0.6, "C": 0.0, "Ca": 0.0}, "threshold_shift_V": 0.206, "largest_force_left_eV_per_angstrom": 0.115, "dopants": {"C": {"effective_coordination_number": 2.9, "oxygen_bond_angstrom": 1.283, "share_of_its_oxygens_on_Si": 0.17, "share_of_its_oxygens_on_Hf": 0.42}, "Ca": {"effective_coordination_number": 4.67, "oxygen_bond_angstrom": 2.339, "share_of_its_oxygens_on_Si": 0.38, "share_of_its_oxygens_on_Hf": 0.31}}, "Si_O_Si_bridges": 43, "oxygens_on_one_Si": 10, "O_O_bonds": 0}, "structure_from_the_learned_potentials": {"cell_angstrom": [10.5, 10.5, 30.0], "elements": "O Si O Si O O Si Si O Si O Si O O O O Si O O O O Si Si O O O Si O O O O O Si O O O O Si O O O O Si O O Si Si Si O O O Si O O Si O O O O O O Si Si O O O O O Si Si Si Si O Hf O O Hf O O O Hf Hf O O O Hf O Hf O Hf O O Hf O O O O Hf O O O O O Hf Hf O O Hf Hf O O Hf Hf O Hf O O Hf O O O O O O O O Hf O Hf O Hf O O O O O O Hf O O O Hf Hf Hf O O O O C O Ca C O O C Ca Ca O O C Ca O O O", "tags": "00111000011111000101011110011001010101110110101111110011011000000000001111222222211212111121222212111111212122222222212111122221112212121111211111111111111111111111", "positions_angstrom": [[10.264, 2.8, 5.652], [2.263, 7.018, 7.196], [3.425, 5.749, 13.487], [7.431, 3.931, 19.9], [3.664, 7.015, 11.127], [3.798, 2.827, 8.441], [10.419, 5.594, 7.691], [8.931, 3.667, 6.16], [3.517, 6.931, 6.193], [4.336, 6.708, 12.574], [4.953, 1.515, 10.243], [3.909, 2.697, 10.053], [6.961, 3.418, 11.562], [5.313, 9.618, 11.07], [2.628, 7.058, 8.776], [5.298, 7.05, 8.017], [6.586, 6.3, 8.609], [8.885, 1.766, 12.487], [7.691, 7.498, 8.674], [8.923, 6.811, 11.028], [1.378, 5.684, 7.013], [10.256, 0.75, 12.488], [4.751, 9.812, 12.606], [9.075, 2.626, 10.128], [0.238, 0.407, 10.985], [4.754, 1.205, 6.5], [3.985, 2.627, 6.836], [7.296, 0.822, 10.589], [9.686, 10.015, 13.316], [5.816, 10.239, 8.47], [1.142, 0.468, 6.282], [4.532, 8.233, 13.186], [9.658, 3.0, 8.722], [3.418, 0.307, 12.621], [2.437, 2.69, 6.288], [3.177, 2.975, 13.437], [10.167, 6.987, 8.468], [5.947, 4.673, 11.204], [4.526, 4.04, 10.724], [5.798, 10.426, 13.632], [7.506, 3.908, 5.374], [1.463, 8.531, 10.756], [5.873, 0.236, 10.03], [3.308, 9.922, 7.592], [1.07, 1.517, 13.062], [5.055, 7.336, 6.43], [0.41, 9.596, 10.087], [9.037, 7.477, 9.604], [6.498, 5.582, 10.023], [7.948, 5.123, 20.906], [9.423, 9.04, 9.879], [2.504, 4.43, 13.85], [1.452, 8.335, 6.688], [1.031, 9.946, 8.688], [2.276, 7.194, 10.341], [2.626, 2.253, 10.948], [5.306, 8.948, 6.206], [0.591, 6.597, 12.929], [5.69, 5.784, 12.385], [5.923, 6.235, 5.564], [10.247, 4.506, 8.874], [1.723, 9.815, 7.267], [6.281, 4.722, 6.135], [6.855, 5.044, 7.625], [4.933, 3.802, 6.207], [8.547, 2.899, 7.543], [9.44, 5.187, 6.47], [0.447, 2.175, 8.137], [0.943, 2.064, 6.567], [4.836, 10.209, 7.164], [2.598, 1.738, 12.519], [7.968, 2.185, 11.183], [2.496, 10.477, 19.236], [0.915, 9.128, 19.241], [0.67, 6.282, 24.562], [0.665, 8.723, 24.624], [9.419, 2.335, 24.201], [2.416, 6.331, 22.604], [4.165, 6.28, 24.561], [2.417, 1.083, 22.62], [2.416, 7.577, 24.193], [2.213, 1.442, 20.478], [8.599, 0.568, 18.694], [9.416, 9.056, 22.811], [4.13, 2.401, 20.789], [5.919, 2.335, 24.202], [4.216, 7.658, 20.794], [5.8, 1.162, 20.496], [0.433, 0.048, 20.789], [2.466, 6.502, 20.504], [5.913, 6.335, 22.603], [5.789, 2.468, 18.722], [0.669, 4.918, 23.086], [2.417, 3.801, 22.804], [7.668, 8.724, 24.626], [0.667, 3.48, 24.62], [9.526, 8.454, 19.09], [9.416, 7.579, 24.194], [5.897, 10.364, 18.908], [2.582, 5.175, 18.921], [0.787, 7.75, 20.803], [4.159, 5.124, 20.941], [7.383, 2.569, 20.875], [9.604, 6.691, 20.395], [4.167, 10.17, 23.102], [0.367, 2.524, 20.325], [9.42, 6.331, 22.607], [0.767, 4.104, 19.029], [7.668, 10.171, 23.104], [5.918, 3.806, 22.807], [7.668, 1.038, 24.579], [2.417, 2.333, 24.202], [0.667, 10.17, 23.103], [9.421, 3.801, 22.802], [7.67, 4.918, 23.083], [0.67, 1.036, 24.578], [4.165, 8.722, 24.622], [9.196, 1.377, 20.504], [4.168, 1.036, 24.577], [8.499, 3.349, 18.857], [10.2, 5.804, 18.706], [9.452, 4.667, 15.815], [2.466, 2.741, 18.93], [5.918, 9.06, 22.814], [7.67, 3.48, 24.617], [5.918, 1.087, 22.62], [5.916, 7.578, 24.193], [1.341, 9.184, 17.177], [5.921, 6.591, 20.484], [7.631, 10.414, 20.936], [4.167, 4.917, 23.085], [2.416, 9.056, 22.811], [7.682, 7.623, 20.551], [9.418, 1.082, 22.621], [2.507, 7.887, 19.023], [7.665, 6.283, 24.557], [4.3, 10.325, 20.981], [4.169, 9.107, 19.272], [0.734, 5.153, 20.937], [3.632, 9.269, 17.105], [4.166, 3.478, 24.618], [7.426, 1.786, 17.597], [7.574, 9.063, 19.067], [4.16, 3.79, 19.371], [6.122, 4.826, 19.335], [5.817, 7.841, 18.86], [0.105, 3.389, 17.229], [6.726, 0.704, 16.213], [8.247, 8.239, 15.861], [2.483, 7.824, 15.855], [9.154, 7.812, 13.008], [1.048, 5.731, 12.175], [1.331, 4.53, 12.586], [7.575, 8.585, 14.797], [9.605, 3.606, 16.416], [7.824, 0.553, 14.279], [0.678, 6.24, 16.123], [1.902, 4.613, 15.27], [9.347, 7.656, 15.741], [2.47, 8.742, 16.69], [5.514, 9.358, 15.686], [7.671, 8.534, 17.0], [8.739, 2.602, 16.25], [1.329, 5.931, 10.896]]}, "structure_after_r2SCAN": {"cell_angstrom": [10.5, 10.5, 30.0], "elements": "O Si O Si O O Si Si O Si O Si O O O O Si O O O O Si Si O O O Si O O O O O Si O O O O Si O O O O Si O O Si Si Si O O O Si O O Si O O O O O O Si Si O O O O O Si Si Si Si O Hf O O Hf O O O Hf Hf O O O Hf O Hf O Hf O O Hf O O O O Hf O O O O O Hf Hf O O Hf Hf O O Hf Hf O Hf O O Hf O O O O O O O O Hf O Hf O Hf O O O O O O Hf O O O Hf Hf Hf O O O O C O Ca C O O C Ca Ca O O C Ca O O O", "tags": "00111000011111000101011110011001010101110110101111110011011000000000001111222222211212111121222212111111212122222222212111122221112212121111211111111111111111111111", "positions_angstrom": [[10.264, 2.8, 5.652], [2.263, 7.018, 7.196], [3.462, 5.566, 13.447], [7.551, 3.046, 19.754], [3.652, 6.935, 11.138], [3.798, 2.827, 8.441], [10.419, 5.594, 7.691], [8.931, 3.667, 6.16], [3.517, 6.931, 6.193], [4.339, 6.574, 12.561], [4.975, 1.468, 10.253], [3.918, 2.637, 10.044], [6.992, 3.359, 11.538], [5.335, 9.52, 11.022], [2.628, 7.058, 8.776], [5.298, 7.05, 8.017], [6.586, 6.3, 8.609], [8.92, 1.679, 12.482], [7.691, 7.498, 8.674], [8.942, 6.709, 10.984], [1.378, 5.684, 7.013], [10.293, 0.67, 12.491], [4.762, 9.679, 12.55], [9.095, 2.571, 10.121], [0.274, 0.354, 10.986], [4.754, 1.205, 6.5], [3.985, 2.627, 6.836], [7.315, 0.755, 10.606], [9.738, 9.912, 13.3], [5.816, 10.239, 8.47], [1.142, 0.468, 6.282], [4.543, 8.104, 13.176], [9.658, 3.0, 8.722], [3.424, 0.151, 12.555], [2.437, 2.69, 6.288], [3.288, 2.798, 13.36], [10.167, 6.987, 8.468], [5.967, 4.604, 11.18], [4.536, 3.973, 10.73], [5.82, 10.255, 13.578], [7.506, 3.908, 5.374], [1.443, 8.447, 10.755], [5.89, 0.19, 10.032], [3.308, 9.922, 7.592], [1.12, 1.412, 13.069], [5.055, 7.336, 6.43], [0.424, 9.547, 10.082], [9.038, 7.445, 9.597], [6.481, 5.552, 10.009], [8.08, 4.19, 20.806], [9.43, 8.996, 9.918], [2.572, 4.224, 13.78], [1.452, 8.335, 6.688], [1.031, 9.946, 8.688], [2.272, 7.12, 10.338], [2.631, 2.138, 10.904], [5.306, 8.948, 6.206], [0.647, 6.387, 12.903], [5.717, 5.699, 12.376], [5.923, 6.235, 5.564], [10.247, 4.506, 8.874], [1.723, 9.815, 7.267], [6.281, 4.722, 6.135], [6.855, 5.044, 7.625], [4.933, 3.802, 6.207], [8.547, 2.899, 7.543], [9.44, 5.187, 6.47], [0.447, 2.175, 8.137], [0.943, 2.064, 6.567], [4.836, 10.209, 7.164], [2.632, 1.594, 12.462], [8.002, 2.118, 11.182], [2.616, 9.546, 19.168], [1.057, 8.179, 19.167], [0.812, 5.318, 24.462], [0.806, 7.759, 24.523], [9.561, 1.371, 24.1], [2.557, 5.367, 22.503], [4.307, 5.316, 24.46], [2.558, 0.119, 22.519], [2.557, 6.613, 24.092], [2.339, 0.524, 20.376], [8.732, -0.298, 18.603], [9.558, 8.092, 22.71], [4.253, 1.455, 20.696], [6.06, 1.371, 24.101], [4.348, 6.718, 20.694], [5.943, 0.232, 20.397], [0.582, -0.901, 20.73], [2.604, 5.553, 20.401], [6.055, 5.371, 22.502], [5.931, 1.568, 18.681], [0.81, 3.954, 22.985], [2.558, 2.837, 22.703], [7.809, 7.76, 24.525], [0.809, 2.516, 24.519], [9.654, 7.549, 18.983], [9.558, 6.615, 24.093], [6.015, 9.451, 18.82], [2.731, 4.24, 18.822], [0.921, 6.804, 20.718], [4.275, 4.174, 20.858], [7.602, 1.641, 20.682], [9.739, 5.76, 20.29], [4.308, 9.206, 23.001], [0.459, 1.581, 20.146], [9.561, 5.367, 22.506], [0.921, 3.192, 18.879], [7.81, 9.207, 23.003], [6.06, 2.842, 22.706], [7.81, 0.074, 24.478], [2.559, 1.369, 24.101], [0.808, 9.206, 23.002], [9.562, 2.837, 22.701], [7.812, 3.954, 22.982], [0.812, 0.072, 24.478], [4.307, 7.758, 24.521], [9.372, 0.366, 20.438], [4.31, 0.072, 24.476], [8.542, 2.664, 18.571], [10.391, 4.941, 18.588], [9.579, 3.875, 15.773], [2.6, 1.804, 18.83], [6.06, 8.096, 22.713], [7.812, 2.516, 24.516], [6.059, 0.123, 22.519], [6.058, 6.614, 24.092], [1.436, 8.222, 17.121], [6.06, 5.673, 20.392], [7.768, 9.463, 20.838], [4.308, 3.953, 22.984], [2.558, 8.092, 22.71], [7.824, 6.69, 20.436], [9.559, 0.118, 22.52], [2.648, 6.946, 18.926], [7.807, 5.319, 24.456], [4.449, 9.383, 20.883], [4.311, 8.174, 19.169], [0.862, 4.198, 20.822], [3.732, 8.422, 17.032], [4.308, 2.514, 24.517], [7.62, 1.006, 17.533], [7.694, 8.156, 18.949], [4.296, 2.851, 19.28], [6.216, 3.935, 19.261], [5.964, 6.926, 18.77], [0.263, 2.505, 17.083], [6.738, 0.116, 16.139], [8.265, 7.715, 15.681], [2.589, 7.228, 15.533], [9.282, 7.683, 12.928], [1.111, 5.556, 12.12], [1.426, 4.351, 12.498], [7.621, 8.223, 14.676], [9.761, 2.778, 16.29], [7.851, 0.359, 14.231], [0.602, 5.708, 16.1], [1.974, 4.285, 15.214], [9.346, 7.105, 15.479], [2.587, 7.944, 16.535], [5.505, 8.899, 15.457], [7.719, 7.857, 16.859], [8.908, 1.76, 16.069], [1.374, 5.808, 10.848]]}, "run_times": ["melt and quench of 2 cells with the learned potential PET-MAD, 64 runs (164 atoms): 2,156 to 4,932 s each on 4 vCPUs (AMD EPYC, Intel Xeon).", "r²SCAN relaxation, 125 runs (164 atoms): 141 to 1,114 s each on 16 vCPUs (AMD EPYC, Intel Xeon).", "HSE06 single point, 4 runs (164 atoms): 451 to 696 s each on 16 vCPUs (AMD EPYC)."]}